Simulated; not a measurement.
{"material": "amorphous Ge₁₆Sb₁₃Se₇₁", "nominal_atomic_percent": {"Ge": 16.0, "Sb": 13.0, "Se": 71.0}, "how_its_cells_were_made": "A learned potential (a NEP) cooled 6 melts of about 100 atoms (starting temperature 1200 K) at 0.7 K/ps, under 0.3 GPa, and another, PET-MAD, annealed them. VASP, in r²SCAN+rVV10 without spin, then relaxed each glass's atoms and volume at 0 K. The melts were cooled under a load, which was chosen to bring six trial glasses near their measured densities. So fast a quench leaves more disorder than a real glass has, and the composition may really crystallise or unmix.", "cell": "Number 3 of 6. One cell's values scatter about the glass's.", "atoms_in_the_cell": {"Ge": 16, "Sb": 12, "Se": 69}, "structure": {"method": "A learned potential's quench, last relaxed in r²SCAN+rVV10 by our DFT code.", "cubic_cell_side_angstrom": 14.52, "positions_angstrom": {"Ge": [[14.28, 14.22, 6.67], [10.52, 8.37, 5.24], [2.74, 6.5, 2.29], [2.7, 11.97, 6.81], [13.97, 9.17, 0.03], [1.34, 4.85, 5.14], [7.96, 2.43, 5.3], [14.14, 3.88, 12.64], [0.2, 2.42, 9.36], [1.7, 1.0, 12.33], [7.58, 0.56, 11.88], [4.03, 8.2, 10.28], [3.68, 0.52, 0.78], [6.7, 0.16, 2.52], [9.11, 13.57, 8.95], [8.74, 13.32, 14.2]], "Sb": [[0.41, 12.99, 0.7], [2.54, 8.34, 6.11], [10.28, 7.96, 1.16], [10.77, 3.6, 3.82], [12.27, 13.69, 10.1], [11.16, 14.1, 3.83], [1.63, 10.81, 12.45], [0.78, 3.7, 1.61], [12.95, 6.59, 9.97], [5.39, 11.06, 8.68], [5.09, 8.39, 0.92], [9.51, 10.3, 7.56]], "Se": [[7.2, 7.76, 2.36], [14.52, 6.11, 11.96], [14.34, 14.31, 13.01], [11.21, 1.58, 2.19], [10.58, 4.93, 6.98], [1.61, 0.6, 1.87], [4.92, 2.76, 10.71], [11.84, 12.86, 1.55], [1.98, 7.81, 8.8], [7.65, 5.19, 0.4], [1.9, 3.29, 12.9], [3.29, 8.71, 2.88], [1.75, 0.74, 9.94], [0.41, 7.03, 5.44], [6.91, 1.93, 1.0], [4.35, 9.91, 11.8], [5.1, 4.76, 9.57], [13.65, 1.91, 7.32], [8.61, 13.35, 2.11], [14.24, 9.93, 2.3], [2.13, 14.23, 6.38], [4.03, 6.08, 11.29], [9.37, 7.77, 10.33], [9.75, 0.56, 12.92], [4.19, 6.04, 0.46], [9.57, 11.11, 13.86], [7.36, 3.22, 7.52], [6.83, 2.79, 12.15], [11.63, 10.31, 6.04], [10.29, 11.95, 10.26], [14.38, 8.71, 9.29], [8.25, 8.97, 5.59], [13.09, 3.41, 0.2], [8.31, 8.24, 12.43], [12.01, 10.67, 2.41], [11.52, 8.59, 10.86], [8.56, 12.62, 6.85], [8.21, 5.35, 7.24], [2.9, 11.56, 9.14], [14.29, 3.41, 4.07], [10.64, 0.82, 8.94], [1.15, 10.48, 5.79], [2.63, 11.77, 0.12], [6.46, 0.64, 4.85], [13.43, 11.07, 13.29], [0.52, 6.33, 1.62], [7.03, 14.42, 9.64], [12.42, 7.39, 14.33], [3.81, 0.17, 12.9], [6.63, 13.31, 13.15], [8.18, 4.12, 3.72], [1.16, 4.59, 9.0], [10.27, 1.88, 5.75], [2.46, 4.07, 7.12], [12.95, 2.66, 10.96], [13.73, 14.01, 4.39], [9.94, 5.42, 0.39], [6.89, 6.49, 12.98], [4.92, 11.58, 6.14], [4.86, 13.33, 1.92], [4.69, 2.61, 1.31], [11.27, 7.14, 7.19], [3.37, 4.85, 3.89], [13.43, 12.49, 8.06], [7.46, 10.46, 0.11], [1.52, 8.5, 13.6], [7.62, 10.13, 2.48], [11.39, 7.19, 3.43], [5.5, 8.38, 8.45]]}}, "density": {"method": "The volume that VASP's r²SCAN+rVV10 gave after the learned potential's quench.", "known_error": "It was about 4% under the measured density in 32 chalcogenide glasses and films.", "g_per_cm3": 4.38}, "thermal_conductivity": {"method": "Calculated by the harmonic theory of Allen and Feldman, in r²SCAN+rVV10 without spin, by our plane-wave PAW DFT code. That relaxed the cell's atoms again at its volume, to 0.003 eV/Å, and found its force constants by perturbation theory, at 300 eV and Γ. They were interpolated to 4×4×4 wavevectors, with the long-ranged forces of the Born charges. A mode's diffusivity sums its couplings to the others by the heat flux, and we gave that sum's delta function a Gaussian's standard deviation of 0.38 meV, which is four spacings of the lower half of the modes. The modes have Bose–Einstein statistics, and the structure is frozen at every temperature. Anharmonicity, the long free paths of sound waves, any electrons' heat and a film's interfaces are left out.", "known_error": "It usually reads low, and it failed its check on changes. For about 35 chalcogenide glasses and films at room temperature, it gave a median of about 0.75 of the measured value, and 0.6 to 1.15 for eight in ten. Most bulk selenides read about 0.7, as did Ge₂Sb₂Te₅, the best-measured film, while one laboratory's films and two Te-rich glasses mostly read high. It followed the changes among bulk Ge–Ga–Se glasses, but among like tellurides it did worse than assuming none. Other temperatures are unchecked, and many such glasses soften or crystallise below 600 K.", "at_300_k_w_per_m_k": 0.141, "along_x_y_and_z_at_300_k_w_per_m_k": [0.118, 0.155, 0.149], "by_temperature_w_per_m_k": {"100 K": 0.128, "150 K": 0.135, "200 K": 0.138, "250 K": 0.14, "300 K": 0.141, "400 K": 0.142, "500 K": 0.142, "600 K": 0.142}}, "dielectric_response": {"method": "Perturbation theory in r²SCAN+rVV10 by our DFT code, on one shifted k-point, with the ions' part from the harmonic modes at Γ. One soft mode can dominate that part in a cell.", "known_error": "These weren't checked against measurements, and defect levels in a quenched cell's gap can inflate them. In 99 chalcogenide cells the electronic constant was a median 6% above that of a method in VASP, and the static one 9%.", "electronic_dielectric_constant": 7.06, "static_dielectric_constant": 11.7, "mean_born_charges_e": {"Ge": 2.48, "Sb": 2.77, "Se": -1.06}}, "run_times": ["r²SCAN+rVV10 relaxation, perturbation theory with a field and Allen–Feldman sums in our DFT code (97 atoms): 1,384 s on 16 vCPUs (AMD EPYC)."]}